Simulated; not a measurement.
{"formula": "C2H5F6N2Sb", "space_group": "P2_1/c", "property": "orbital make-up of the electronic states", "method": {"name": "r²SCAN+rVV10, with Löwdin's projections of the states", "program": "our DFT code", "known_error": "In our tests on 61 crystals, our DFT code and VASP agreed within 0.05 eV on a centre and 1 point on a share nine times in ten, but another choice of orbitals often changes a share by 10 to 60% of itself, and typically moves a centre by 0.1 eV, or by 0.3 for an early metal's d and 0.7 for a metal's p."}, "notes": ["Our DFT code projects the states on free atoms' orbitals, made orthogonal by Löwdin's method, and our own script averages over energy, so counts and shares are approximate.", "A shell's centre is the mean energy of the middle 80% of its filled states, over all its element's atoms, and its marks are the means around their 10% and 90% points. Its count includes its share of the bonds, so a formally empty shell has one too.", "What a shell has below the lowest energy that is counted, as in the 2s bands of N, O and F, is left out, so its count can be short.", "Energies are from the valence-band top, and states are counted down to −12 eV, or −17 for Sb 5s. A shell may have gaps between its marks, so its centre is a mean and needn't be a level. Weight in a distant band can pull a mark far out, and the centre too.", "The shares of the highest filled and the lowest empty state are means over any states that are degenerate with them. Those within 0.3 eV can differ, since a flatter band nearby can outweigh that state.", "The rest of the states lies in shells that aren't named, such as most elements' outer s, or in no orbital, as between the atoms.", "These states are calculated without spin–orbit coupling, which would split Sb 5p.", "The remaining notes are on the crystal's structure and ground state.", "In a crystal of molecules, the gap in r²SCAN+rVV10 was typically 35 to 45% narrower than by G₀W₀ in our tests."], "values": {"filled_shells": {"Sb 5s": {"electrons_per_atom": 0.6, "centre_eV": -7.03, "lower_mark_eV": -7.2, "upper_mark_eV": -6.4}, "Sb 5p": {"electrons_per_atom": 0.8, "centre_eV": -3.81, "lower_mark_eV": -4.1, "upper_mark_eV": -2.5}, "C 2p": {"electrons_per_atom": 2.8, "centre_eV": -3.34, "lower_mark_eV": -8.6, "upper_mark_eV": -0.2}, "N 2p": {"electrons_per_atom": 3.8, "centre_eV": -3.13, "lower_mark_eV": -6.7, "upper_mark_eV": -0.2}, "H 1s": {"electrons_per_atom": 0.6, "centre_eV": -4.92, "lower_mark_eV": -9.9, "upper_mark_eV": -1.6}, "F 2p": {"electrons_per_atom": 5.6, "centre_eV": -1.72, "lower_mark_eV": -4.1, "upper_mark_eV": -0.7}}, "shares_within_0.3_eV_of_the_valence_band_top_percent": {"N 2p": 46, "C 2p": 32, "F 2p": 14, "H 1s": 6, "the rest": 1}, "shares_within_0.3_eV_of_the_conduction_band_bottom_percent": {"Sb 5s": 48, "F 2p": 31, "H 1s": 6, "N 2p": 1, "C 2p": 1, "the rest": 11}, "shares_of_the_highest_filled_state_percent": {"N 2p": 46, "C 2p": 32, "F 2p": 14, "H 1s": 8, "the rest": 1}, "shares_of_the_lowest_empty_state_percent": {"Sb 5s": 47, "F 2p": 28, "H 1s": 9, "N 2p": 2, "C 2p": 1, "the rest": 13}}, "structure": {"cell": {"a": 7.505, "b": 9.325, "c": 9.805, "beta": 99.55}, "sites": [["Sb", "4e", 0.2127, 0.178, 0.4383], ["C", "4e", 0.2621, 0.7179, 0.8046], ["C", "4e", 0.3127, 0.6452, 0.6861], ["N", "4e", 0.3071, 0.6268, 0.3024], ["N", "4e", 0.3555, 0.5882, 0.5927], ["H", "4e", 0.1179, 0.7057, 0.8052], ["H", "4e", 0.2107, 0.5706, 0.2376], ["H", "4e", 0.3171, 0.5864, 0.402], ["H", "4e", 0.3355, 0.6704, 0.8991], ["H", "4e", 0.4297, 0.6109, 0.2716], ["F", "4e", 0.0026, 0.2477, 0.4979], ["F", "4e", 0.0688, 0.0811, 0.2886], ["F", "4e", 0.2145, 0.157, 0.8267], ["F", "4e", 0.209, 0.0096, 0.546], ["F", "4e", 0.3621, 0.2323, 0.088], ["F", "4e", 0.4237, 0.1063, 0.3767]], "relaxed_in": "r²SCAN+rVV10", "starting_structure": "a measured one from the Crystallography Open Database"}, "ground_state": {"method": "r²SCAN+rVV10", "program": "our DFT code", "energy_above_hull_meV_per_atom": 142, "magnetic_order": "none"}, "notes_on_the_results": {"notes": ["The remaining notes are on the crystal's structure and ground state.", "Its volume ends 7% smaller than in the measured structure from which it began. The calculation leaves out thermal and zero-point expansion."]}, "run_times": {"this_property": ["Our DFT code, r²SCAN+rVV10 single point with density of states (64 atoms, 36 k-points, 288-point k-mesh for the density of states): 3.3 min on 16 vCPUs (Intel Xeon)."]}}